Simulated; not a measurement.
{"formula": "Cu2GaAlO2(AsO4)2", "space_group": "P2_1", "property": "Bader charges", "method": {"name": "r²SCAN+U (U = 3 eV on Cu), with Bader's analysis of the density", "program": "our DFT code", "known_error": "In our tests on over 100 crystals, our DFT code's and VASP's mean charges of an element differed by 0.01 e in the median, and by about 0.3 e at most, in perchlorates, where our DFT code's match a calculation with all the electrons."}, "notes": ["Sites are numbered by element in the order of the structure's list, and are given only where an element's atoms differ by 0.05 e or more.", "A Bader charge is not an oxidation state: in a salt it's usually smaller, and in an alloy it also counts how the atoms share the space.", "Our own script averages the atoms' charges, and gives any maximum of the density on a bond between two like atoms of a non-metal or metalloid to those atoms.", "The remaining notes are on the crystal's structure and ground state.", "In our tests on ten oxides and oxychlorides of divalent Cu, the gap in r²SCAN with a U missed measured ones by 0.4 eV on average, and was from 1.0 too narrow to 0.4 too wide.", "r²SCAN+U can choose the wrong magnetic order, or give one to a crystal that really has none."], "values": {"mean_charges_e": {"Cu": 1.3, "Ga": 2.0, "Al": 2.58, "As": 2.88, "O": -1.29}, "charges_of_unlike_sites_e": {"O1": -1.43, "O2": -1.19, "O3": -1.24, "O4": -1.25, "O5": -1.21, "O6": -1.21, "O7": -1.39, "O8": -1.38, "O9": -1.2, "O10": -1.43}, "mean_basin_volumes_Å3": {"Cu": 10.7, "Ga": 8.7, "Al": 3.6, "As": 7.4, "O": 15.6}}, "structure": {"cell": {"a": 5.681, "b": 10.254, "c": 7.366, "beta": 100.21}, "sites": [["Cu", "2a", 0.1614, 0, 0.4639], ["Cu", "2a", 0.3393, 0.28, 0.5402], ["Ga", "2a", 0.1872, 0.8176, 0.1428], ["Al", "2a", 0.3114, 0.4647, 0.8558], ["As", "2a", 0.1722, 0.75, 0.7217], ["As", "2a", 0.3237, 0.5289, 0.2737], ["O", "2a", 0.0174, 0.4223, 0.7605], ["O", "2a", 0.0923, 0.1802, 0.3788], ["O", "2a", 0.1191, 0.8479, 0.8928], ["O", "2a", 0.1249, 0.6469, 0.1942], ["O", "2a", 0.2073, 0.4447, 0.4324], ["O", "2a", 0.2939, 0.8327, 0.5639], ["O", "2a", 0.361, 0.6298, 0.8078], ["O", "2a", 0.3746, 0.4375, 0.0956], ["O", "2a", 0.4114, 0.0992, 0.6273], ["O", "2a", 0.4931, 0.8639, 0.2378]], "relaxed_in": "r²SCAN+U (U = 3 eV on Cu)", "starting_structure": "a calculated one from the Materials Project"}, "ground_state": {"method": "r²SCAN+U", "program": "our DFT code", "energy_above_hull_meV_per_atom": 0, "magnetic_order": "antiferromagnetic"}, "notes_on_the_results": {"notes": ["The basins leave out 3% of the cell, where the density is under 0.001 electrons per bohr³."]}, "run_times": {"this_property": ["Our DFT code, r²SCAN+U single point with Bader charges (32 atoms, 90 k-points, spin-polarised): 2.2 min on 16 vCPUs (AMD EPYC)."]}}